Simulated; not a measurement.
{"formula": "K2VW3O12", "space_group": "C2/m", "property": "effective masses", "method": {"name": "r²SCAN+U without spin–orbit coupling or phonons, as the bare bands' conductivity masses, averaged over each edge's carriers at 300 K", "program": "The DFT code and BoltzTraP2 26.3.1"}, "notes": ["A carrier's mass is the harmonic mean over directions.", "The distance to the next band is the least at one k-point, among the states within 0.1 eV of the edge.", "Spin–orbit coupling on its heavy atoms can change the masses markedly.", "The moments are held in their order, which a real crystal may have lost at 300 K. Another order, even of nearly the same energy, can halve or double a heavy mass.", "Values are capped at 50 mₑ. A heavier mass is only rough, and the interpolation's noise can make it far too light.", "These masses can depend strongly on the U, and with the same U two codes differed by a quarter in one of our tests. Real carriers in such a crystal may hop as small polarons, which are left out.", "The remaining notes are on the crystal's structure and ground state.", "r²SCAN+U can choose the wrong magnetic order, or give one to a crystal that really has none.", "A U can give moments to a compound with one d electron that really has none, as it does the metal SrVO₃, and VO₂, whose ions really pair.", "With a U, an order of the d orbitals can distort a crystal far more than it really does."], "caution": "Some of these results are doubtful; see the notes after them.", "values": {"electron_mass_mₑ": 1.7, "electron_masses_by_direction_mₑ": {"at 6° from a": 1.2, "along b": 2.0, "at 6° from the normal to the ab plane": 2.7}, "electron_density_of_states_mass_mₑ": 1.7, "effective_density_of_conduction_states_at_300_K_per_cm3": 5.7e+19, "distance_to_the_next_conduction_band_of_its_spin_eV": 0.0, "hole_mass_mₑ": 22, "hole_masses_by_direction_mₑ": {"at 11° from [10−1]": 9.1, "along b": "over 50", "at 23° from [101]": "over 50"}, "hole_density_of_states_mass_mₑ": 13, "effective_density_of_valence_states_at_300_K_per_cm3": 1.2e+21, "distance_to_the_next_valence_band_of_its_spin_eV": 1.6}, "structure": {"cell": {"a": 12.279, "b": 7.254, "c": 7.168, "beta": 124.31}, "sites": [["K", "4i", 0.3524, 0, 0.6386], ["V", "2a", 0, 0, 0], ["W", "2c", 0, 0, 0.5], ["W", "4e", 0.25, 0.25, 0], ["O", "4i", 0.0618, 0, 0.3146], ["O", "4i", 0.3133, 0, 0.0582], ["O", "8j", 0.1243, 0.1861, 0.0582], ["O", "8j", 0.1286, 0.186, 0.6869]], "relaxed_in": "r²SCAN+U (U = 1 eV on V and 3 eV on W)", "starting_structure": "a calculated one from the Alexandria database"}, "ground_state": {"method": "r²SCAN+U", "program": "dft", "energy_above_hull_meV_per_atom": 35, "magnetic_order": "antiferromagnetic"}, "notes_on_the_results": {"notes": ["Holes: 9.09 mₑ at 11° from [10−1], 72 along b and 88 at 23° from [101], with a harmonic mean of 22.2. Their density-of-states mass, with all bands and valleys, is 13.0 mₑ. At the edge's own wavevector, the next band of its spin lies 1.86 eV lower. Among the states within 0.1 eV of the edge, that vertical distance falls to about 1.60 eV.", "The gap of these bands, 1.04 eV, is well under HSE06's, 2.36, but HSE06 can overstate the gaps of such compounds, so either may be the nearer.", "The magnetic cell is twice as large as the crystal's primitive cell. That folds the bands, so the next band can be the same one, brought from another wavevector.", "The remaining notes are on the crystal's structure and ground state.", "The crystal's structure is within 0.1 Å of space group R-3m.", "The crystal's relaxation began in space group R-3m with 18 atoms in the primitive cell, and didn't keep that symmetry.", "The spins lie 7.1 Å or more apart and hardly couple, so they would be paramagnetic at all but the lowest temperatures."], "on_the_method": {"known_error": "We have no test on magnets or on bands as narrow as its holes', whose masses depend strongly on the functional and the U, and whose real carriers often hop as small polarons."}}, "run_times": {"this_property": ["r²SCAN+U single point with band energies, 6 runs (36 atoms, 75 k-points, spin-polarised): from 43 s (bands at 1 k-point) to 4.4 min (bands at 320 k-points) on 16 vCPUs (Intel Xeon), summing to 15 min.", "BoltzTraP2, band interpolation and Boltzmann transport (36 atoms, 10 bands, 346 irreducible k-points): 5 s on 4 vCPUs (AMD EPYC).", "Together these used 4.1 vCPU-hours."]}}